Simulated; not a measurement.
{"material": "amorphous SiO₂/largely crystalline HfO₂ with an oxide layer of 75% Rb and 25% Ga", "family": "dipole layers between amorphous silica and largely crystalline hafnia", "design": {"dopant": "Ga", "codopant": "Rb", "share": 75}, "added_cations_1e14_per_cm2": {"Ga": 1.81, "Rb": 5.44}, "method": "Learned potentials made this structure. NEP89 quenched the two films, and PET-MAD relaxed them, and then, with every mass set to 25 u, melted the middle of the stack at 5000 K, held it at 3200 K for 4.5 ps, cooled it to 1400 K in 9 ps and then to 100 K, and relaxed it. r²SCAN at 500 eV (PAW, Γ point, dipole correction) then relaxed it for up to 12 steps, towards 0.12 eV/Å. Atoms tagged 0 stayed where the potentials put them, and those tagged 2 moved as one body. The undoped stacks' and crystalline oxides' values were calculated beforehand in the DFT code, with the same PAW files. A threshold shift is the vacuum step of a blank, which is the same stack with a layer of HfO₂, less this stack's.", "check_against_measurements": "This method missed its check: for six elements, differences between mean shifts were 0.32 V off, where 0.25 was allowed and predicting no change gives 0.44. That supports a large change's direction, and not its size. The other quantities are unchecked. No measured shift was compared for Ga. No measured shift was compared for Rb.", "limits": "There is no silicon channel, gate metal or fixed charge, and the layer was put at the interface by hand. The potentials have no explicit long-range electrostatics. PET-MAD's energies favour large dipoles more than r²SCAN's do, so it probably exaggerates differences between layers. The slab's free faces can set its gap. The melt's height is fixed by an assumed volume for each oxide, which the added thickness mostly repeats.", "note": "This is one small glass. Its step scatters from glass to glass by 0.6 to 1.2 V, depending on the layer, so only the mean of many is a prediction. A state's shares are as the DFT code divides it among the atoms, and another division would give other shares.", "zero_of_the_shifts": "The blank only adds HfO₂ to HfO₂, which should shift nothing, yet its vacuum step lies 0.26 ± 0.05 V from that of the stack with no layer, for an unknown cause. So the zero of these shifts is unsure by about that much, and those from the blank were mostly more negative than the measured ones.", "threshold_shift_of_all_cells_V": {"mean": -1.394, "standard_error": 0.114, "cells": 125, "mean_from_the_stack_with_no_layer": -1.127}, "r2SCAN": {"vacuum_step_hafnia_less_silica_eV": -0.223, "slab_gap_eV": 3.673, "highest_filled_state_shares": {"O": 0.95, "Si": 0.0, "Hf": 0.03, "Rb": 0.02, "Ga": 0.0}, "lowest_empty_state_shares": {"O": 0.63, "Si": 0.3, "Hf": 0.01, "Rb": 0.06, "Ga": 0.01}, "threshold_shift_V": -0.793, "largest_force_left_eV_per_angstrom": 0.106, "dopants": {"Ga": {"effective_coordination_number": 4.41, "oxygen_bond_angstrom": 1.911, "share_of_its_oxygens_on_Si": 0.22, "share_of_its_oxygens_on_Hf": 0.78}, "Rb": {"effective_coordination_number": 5.79, "oxygen_bond_angstrom": 3.009, "share_of_its_oxygens_on_Si": 0.62, "share_of_its_oxygens_on_Hf": 0.45}}, "Si_O_Si_bridges": 45, "oxygens_on_one_Si": 6, "O_O_bonds": 0}, "structure_from_the_learned_potentials": {"cell_angstrom": [10.5, 10.5, 29.0], "elements": "O Si O O O Si Si Si Si O O Si O O O O Si O O O O O O Si O Si O O O O O Si O O O O Si O O Si O O Si O Si Si O O O Si Si Si Si O Si Si O Si O O O Si Si O O O O O O O O O O Hf O O O Hf Hf Hf O O O Hf O O O O Hf Hf Hf Hf O Hf Hf O O O O O Hf Hf O O O Hf Hf Hf O O O O O O O Hf O O O O O O O Hf O O Hf Hf Hf O O Hf O O O O Hf O O O O O O Hf Rb Rb Ga O Ga Rb O Rb O O O O Rb Rb", "tags": "10011101111111000001100011010111011110101011100001010001110100000111000122221112212121111111212211222121222122221112111221121212211122112211221211111111111111", "positions_angstrom": [[6.18, 0.627, 10.55], [4.524, 10.298, 5.796], [1.972, 4.996, 6.342], [3.251, 10.429, 9.849], [4.455, 3.054, 10.348], [4.121, 2.539, 12.795], [3.104, 3.962, 6.912], [9.756, 6.336, 11.978], [5.989, 9.367, 11.01], [0.881, 8.555, 10.185], [10.355, 4.959, 12.417], [0.704, 8.978, 11.749], [3.141, 1.452, 12.059], [7.359, 3.098, 10.428], [4.598, 0.019, 7.434], [3.506, 0.895, 5.132], [0.924, 6.164, 6.807], [7.426, 4.479, 6.189], [9.435, 8.549, 8.506], [2.294, 2.829, 16.36], [5.907, 7.744, 11.546], [1.912, 10.171, 6.737], [0.801, 6.593, 8.376], [9.848, 1.529, 6.14], [0.133, 7.667, 12.523], [6.76, 6.434, 11.753], [3.828, 8.836, 5.572], [8.139, 1.373, 12.065], [4.62, 3.964, 6.245], [3.884, 2.21, 14.383], [3.524, 4.041, 12.72], [10.431, 7.566, 9.334], [3.237, 8.404, 8.09], [5.738, 2.352, 12.579], [5.775, 5.46, 12.647], [3.853, 5.677, 10.804], [3.344, 10.44, 11.479], [7.57, 10.186, 7.389], [8.193, 6.528, 12.529], [2.565, 8.672, 6.616], [10.141, 10.204, 11.893], [9.697, 3.078, 6.546], [6.711, 1.9, 11.345], [4.722, 9.817, 12.042], [4.133, 5.535, 12.496], [2.15, 1.126, 6.015], [9.974, 0.565, 7.453], [9.91, 5.659, 6.423], [6.497, 2.114, 6.776], [4.046, 4.425, 9.804], [7.138, 0.727, 6.205], [8.676, 0.036, 11.292], [8.919, 4.444, 6.894], [8.658, 4.427, 8.513], [4.135, 9.626, 8.718], [7.32, 4.377, 9.47], [5.419, 9.026, 9.482], [3.777, 3.119, 15.772], [6.092, 4.233, 8.391], [2.147, 9.56, 12.176], [2.488, 2.455, 6.911], [8.942, 10.105, 8.271], [6.124, 3.7, 6.848], [1.508, 7.546, 6.133], [8.492, 1.073, 5.36], [7.016, 5.696, 10.304], [8.906, 0.36, 9.703], [9.655, 6.589, 10.35], [3.309, 4.565, 8.377], [6.03, 0.002, 5.26], [0.724, 1.404, 5.283], [3.505, 6.564, 13.556], [3.619, 2.641, 22.05], [5.369, 3.757, 22.331], [0.122, 5.167, 21.849], [5.362, 5.128, 23.8], [1.713, 3.94, 20.166], [7.141, 0.126, 19.66], [7.344, 5.262, 19.728], [7.122, 1.174, 23.44], [7.119, 10.418, 21.859], [9.071, 1.241, 19.518], [1.868, 10.378, 23.812], [5.578, 2.808, 18.472], [7.116, 7.891, 22.041], [6.99, 9.31, 18.193], [1.902, 9.164, 20.198], [8.896, 8.75, 16.522], [1.831, 7.802, 18.297], [3.647, 10.364, 19.782], [0.01, 5.277, 19.634], [1.679, 2.725, 18.312], [3.607, 5.168, 21.849], [10.022, 10.455, 16.499], [8.872, 3.756, 22.334], [8.866, 5.131, 23.801], [2.106, 1.249, 19.754], [1.83, 6.378, 19.701], [8.874, 10.378, 23.811], [5.369, 10.379, 23.814], [5.366, 9.009, 22.341], [3.483, 5.115, 19.784], [3.616, 10.417, 21.857], [7.048, 6.75, 18.297], [0.121, 2.641, 22.052], [3.612, 6.419, 23.435], [1.869, 3.758, 22.337], [0.283, 0.117, 19.683], [0.121, 10.419, 21.853], [0.115, 7.893, 22.044], [5.373, 2.321, 23.86], [1.861, 7.572, 23.864], [4.986, 2.421, 16.612], [10.45, 6.685, 18.042], [0.637, 1.075, 17.845], [3.62, 1.172, 23.44], [5.141, 1.265, 19.713], [8.865, 4.025, 20.266], [5.364, 9.2, 20.204], [1.872, 2.321, 23.868], [5.367, 7.569, 23.862], [10.405, 3.731, 18.199], [8.91, 6.531, 20.0], [7.114, 6.422, 23.43], [0.566, 10.309, 14.989], [7.112, 5.167, 21.845], [5.383, 8.03, 18.003], [8.867, 9.009, 22.337], [0.121, 1.17, 23.441], [8.861, 9.278, 20.101], [5.465, 4.241, 20.14], [8.806, 7.995, 18.419], [7.123, 2.642, 22.047], [8.862, 7.571, 23.861], [3.57, 9.22, 18.089], [0.262, 9.182, 18.212], [1.865, 9.009, 22.338], [3.614, 7.892, 22.05], [3.594, 3.617, 18.474], [7.331, 3.951, 18.143], [1.866, 5.129, 23.811], [8.87, 2.322, 23.867], [4.268, 6.626, 18.833], [0.115, 6.423, 23.434], [0.217, 3.044, 10.354], [0.378, 2.595, 14.195], [3.712, 6.476, 15.45], [9.012, 1.712, 16.361], [8.759, 2.501, 18.06], [6.681, 0.695, 15.237], [7.048, 1.47, 18.168], [10.475, 6.882, 15.167], [2.337, 7.139, 16.486], [4.143, 4.686, 15.594], [5.109, 7.528, 16.109], [7.631, 9.332, 11.444], [6.948, 5.397, 15.56], [3.16, 9.818, 14.988]]}, "structure_after_r2SCAN": {"cell_angstrom": [10.5, 10.5, 29.0], "elements": "O Si O O O Si Si Si Si O O Si O O O O Si O O O O O O Si O Si O O O O O Si O O O O Si O O Si O O Si O Si Si O O O Si Si Si Si O Si Si O Si O O O Si Si O O O O O O O O O O Hf O O O Hf Hf Hf O O O Hf O O O O Hf Hf Hf Hf O Hf Hf O O O O O Hf Hf O O O Hf Hf Hf O O O O O O O Hf O O O O O O O Hf O O Hf Hf Hf O O Hf O O O O Hf O O O O O O Hf Rb Rb Ga O Ga Rb O Rb O O O O Rb Rb", "tags": "10011101111111000001100011010111011110101011100001010001110100000111000122221112212121111111212211222121222122221112111221121212211122112211221211111111111111", "positions_angstrom": [[6.239, 0.572, 10.497], [4.524, 10.298, 5.796], [1.972, 4.996, 6.342], [3.228, 10.393, 9.826], [4.46, 2.96, 10.246], [4.175, 2.362, 12.738], [3.104, 3.962, 6.912], [9.72, 6.307, 11.967], [6.006, 9.333, 10.984], [0.854, 8.536, 10.221], [10.288, 4.914, 12.397], [0.708, 8.911, 11.805], [3.112, 1.402, 11.945], [7.399, 3.062, 10.379], [4.598, 0.019, 7.434], [3.506, 0.895, 5.132], [0.924, 6.164, 6.807], [7.426, 4.479, 6.189], [9.435, 8.549, 8.506], [2.566, 2.31, 16.267], [5.892, 7.711, 11.544], [1.912, 10.171, 6.737], [0.801, 6.593, 8.376], [9.848, 1.529, 6.14], [0.138, 7.585, 12.537], [6.751, 6.398, 11.738], [3.828, 8.836, 5.572], [8.185, 1.338, 12.025], [4.62, 3.964, 6.245], [4.009, 1.809, 14.248], [3.574, 3.859, 12.744], [10.423, 7.559, 9.342], [3.237, 8.404, 8.09], [5.78, 2.313, 12.472], [5.818, 5.348, 12.589], [3.829, 5.556, 10.847], [3.333, 10.377, 11.448], [7.57, 10.186, 7.389], [8.172, 6.526, 12.51], [2.565, 8.672, 6.616], [10.142, 10.143, 11.959], [9.697, 3.078, 6.546], [6.77, 1.85, 11.285], [4.736, 9.804, 12.001], [4.18, 5.344, 12.504], [2.15, 1.126, 6.015], [9.974, 0.565, 7.453], [9.91, 5.659, 6.423], [6.497, 2.114, 6.776], [4.036, 4.352, 9.792], [7.138, 0.727, 6.205], [8.702, -0.02, 11.294], [8.919, 4.444, 6.894], [8.658, 4.427, 8.513], [4.135, 9.626, 8.718], [7.322, 4.365, 9.458], [5.417, 8.995, 9.464], [4.066, 2.572, 15.706], [6.092, 4.233, 8.391], [2.172, 9.482, 12.17], [2.488, 2.455, 6.911], [8.942, 10.105, 8.271], [6.124, 3.7, 6.848], [1.508, 7.546, 6.133], [8.492, 1.073, 5.36], [7.023, 5.685, 10.284], [8.954, 0.324, 9.717], [9.637, 6.576, 10.34], [3.309, 4.565, 8.377], [6.03, 0.002, 5.26], [0.724, 1.404, 5.283], [3.591, 6.296, 13.648], [3.955, 1.857, 21.908], [5.705, 2.973, 22.19], [0.458, 4.384, 21.708], [5.698, 4.344, 23.659], [2.037, 3.167, 20.016], [7.488, -0.625, 19.525], [7.678, 4.486, 19.597], [7.458, 0.39, 23.299], [7.455, 9.634, 21.717], [9.424, 0.461, 19.34], [2.204, 9.594, 23.671], [5.904, 2.077, 18.31], [7.452, 7.108, 21.9], [7.345, 8.589, 18.042], [2.247, 8.403, 20.065], [9.253, 7.953, 16.385], [2.168, 7.057, 18.27], [3.98, 9.664, 19.66], [0.335, 4.503, 19.506], [1.987, 1.978, 18.19], [3.943, 4.384, 21.708], [10.397, 9.648, 16.373], [9.208, 2.972, 22.192], [9.201, 4.347, 23.66], [2.421, 0.5, 19.662], [2.139, 5.602, 19.642], [9.21, 9.595, 23.669], [5.705, 9.595, 23.672], [5.702, 8.225, 22.2], [3.802, 4.358, 19.652], [3.952, 9.633, 21.716], [7.334, 6.02, 18.237], [0.457, 1.857, 21.91], [3.948, 5.635, 23.293], [2.205, 2.975, 22.196], [0.626, -0.642, 19.557], [0.456, 9.635, 21.712], [0.451, 7.109, 21.903], [5.709, 1.537, 23.719], [2.197, 6.788, 23.723], [5.264, 1.737, 16.441], [10.801, 5.917, 17.943], [1.054, 0.285, 17.68], [3.956, 0.388, 23.299], [5.486, 0.524, 19.561], [9.188, 3.242, 20.122], [5.699, 8.428, 20.046], [2.208, 1.537, 23.726], [5.703, 6.785, 23.721], [10.706, 2.942, 18.063], [9.242, 5.755, 19.869], [7.45, 5.638, 23.288], [0.897, 9.542, 14.823], [7.448, 4.383, 21.704], [5.702, 7.332, 17.98], [9.203, 8.225, 22.196], [0.457, 0.386, 23.3], [9.181, 8.509, 19.976], [5.8, 3.493, 19.978], [9.143, 7.22, 18.299], [7.459, 1.858, 21.906], [9.198, 6.787, 23.72], [3.911, 8.542, 17.979], [0.575, 8.418, 18.11], [2.201, 8.225, 22.196], [3.95, 7.108, 21.909], [3.924, 2.847, 18.363], [7.66, 3.212, 17.973], [2.202, 4.345, 23.67], [9.206, 1.538, 23.726], [4.497, 5.915, 18.69], [0.451, 5.639, 23.293], [0.103, 3.014, 10.488], [0.722, 1.768, 14.141], [4.054, 5.912, 15.467], [9.364, 0.886, 16.231], [9.081, 1.743, 17.892], [6.986, -0.419, 15.435], [7.378, 0.735, 18.03], [10.972, 6.153, 14.976], [2.651, 6.488, 16.451], [4.508, 4.129, 15.554], [5.478, 6.944, 16.041], [7.644, 9.284, 11.431], [7.337, 4.846, 15.368], [3.511, 9.138, 14.826]]}, "run_times": ["melt and quench of 2 cells with the learned potential PET-MAD, 64 runs (158 atoms): 2,617 to 5,335 s each on 4 vCPUs (AMD EPYC, Intel Xeon).", "r²SCAN relaxation, 125 runs (158 atoms): 124 to 1,173 s each on 16 vCPUs (AMD EPYC, Intel Xeon).", "HSE06 single point, 4 runs (158 atoms): 615 to 832 s each on 16 vCPUs (Intel Xeon)."]}